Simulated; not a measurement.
{"formula": "ScHfRu", "space_group": "Amm2", "property": "relaxed structure and formation energy", "method": {"name": "r²SCAN", "program": "dft", "known_error": "On alloys and other crystals with few anions or none in our tests, it missed measured formation enthalpies by 0.05 eV per atom and volumes by 1.5% on average. Its competing phases and elements may have used any of our builds. Put on one zero, their energies agreed within 0.13 meV per atom in nine of ten, but about one magnetic run in fifty ended in another state."}, "notes": ["A learned potential took the relaxation's first steps, and DFT finished it. No distortion of lower symmetry was looked for, except any that an order of spins or orbitals brings, so the crystal may be unstable against one.", "The values with spin–orbit coupling rest on a further run, with no atom moved. All the others leave it out.", "The hull is built from a list of measured and predicted phases of these elements, in the same method. Most of those were relaxed by a learned potential and then loosely by DFT, which in a few left the potential's cell as it was.", "In our tests the cohesive energies of 22 transition metals missed by 0.4 eV per atom on average, and a compound carries its elements' errors in proportion.", "The states at the Fermi level are averaged over about 0.1 eV.", "A label such as Sc1 counts that element's sites, in the structure's order.", "The formation energy is relative to hcp Sc (ferromagnetic in r²SCAN, unlike the real metal; the moments lower that metal by about 40 meV per Sc atom), hcp Hf and hcp Ru.", "Our list of phases has no other structure of this formula, so none was compared."], "values": {"formation_energy_eV_per_atom": -0.489, "energy_above_hull_meV_per_atom": 87, "cohesive_energy_eV_per_atom": 6.05, "band_gap_eV": 0.0, "states_at_fermi_level_per_eV_per_atom": 0.61, "unenhanced_sommerfeld_coefficient_mJ_per_K2_per_mol_of_atoms": 1.45, "density_g_per_cm3": 9.57, "volume_Å3_per_atom": 18.76, "magnetic_order": "none", "formation_energy_with_spin_orbit_eV_per_atom": -0.494, "band_gap_with_spin_orbit_eV": 0.0, "states_at_fermi_level_with_spin_orbit_per_eV_per_atom": 0.62, "dimensions_of_bonding": 3, "is_polar": true, "nearest_neighbours_Å": {"Hf–Ru": 2.62, "Sc–Ru": 2.7}, "neighbours": {"Sc1": "2 Ru at 2.70 Å (75° apart), 6 Hf (4 at 3.00 and 2 at 3.36 Å) and 4 Sc (2 at 3.17 and 2 at 3.29 Å)", "Sc2": "6 Ru (2 at 2.81 and 4 at 2.89 Å), 4 Sc (2 at 3.17 and 2 at 3.29 Å) and 4 Hf (2 at 3.22 and 2 at 3.31 Å)", "Hf1": "6 Ru (2 at 2.68 and 4 at 2.89 Å), 4 Hf (2 at 3.21 and 2 at 3.29 Å) and 4 Sc (2 at 3.22 and 2 at 3.36 Å)", "Hf2": "2 Ru at 2.62 Å (78° apart), 6 Sc (4 at 3.00 and 2 at 3.31 Å) and 4 Hf (2 at 3.21 and 2 at 3.29 Å)", "Ru1": "2 Hf at 2.68 Å and 6 Sc (2 at 2.70 and 4 at 2.89 Å)", "Ru2": "6 Hf (2 at 2.62 and 4 at 2.89 Å) and 2 Sc at 2.81 Å"}, "shortest_distances_of_other_pairs_Å": {"Ru–Ru": 3.26}, "lowest_mixture_of_other_formulas": [{"formula": "HfRu", "space_group": "Pm-3m", "share_of_atoms": 0.667, "formation_energy_eV_per_atom": -0.864, "structure_is_from": "the Materials Project"}, {"formula": "Sc", "share_of_atoms": 0.333}], "energy_above_that_mixture_meV_per_atom": 87}, "structure": {"cell": {"a": 4.759, "b": 3.286, "c": 14.396}, "sites": [["Sc", "2a", 0, 0, 0], ["Sc", "2b", 0.5, 0, 0.1454], ["Hf", "2a", 0, 0, 0.2961], ["Hf", "2b", 0.5, 0, 0.4457], ["Ru", "2a", 0, 0, 0.6491], ["Ru", "2b", 0.5, 0, 0.804]], "relaxed_in": "r²SCAN", "before_relaxation": {"source": "a calculated one from the Alexandria database", "space_group": "Amm2", "cell": {"a": 4.768, "b": 3.288, "c": 14.463}, "sites": [["Sc", "2a", 0, 0, 0], ["Sc", "2b", 0.5, 0, 0.1457], ["Hf", "2a", 0, 0, 0.2972], ["Hf", "2b", 0.5, 0, 0.4471], ["Ru", "2a", 0, 0, 0.6499], ["Ru", "2b", 0.5, 0, 0.8047]]}}, "notes_on_the_results": {"notes": ["No lower state came from starting with parallel or opposed spins."]}, "run_times": {"relaxation_and_ground_state": ["The learned potential PET-MAD, first guess at the structure, which DFT may not use (6 atoms): 17 s on 4 vCPUs (Intel Xeon).", "r²SCAN single point, 9 runs: from 11 s (6 atoms, 288 k-points, light settings) to 47 s (12 atoms, 144 k-points, spin-polarised, light settings) on 4 vCPUs, summing to 3.6 min.", "r²SCAN single point, 2 runs (12 atoms, 144 k-points, spin-polarised, light settings): 17 to 20 s each on 16 vCPUs (AMD EPYC).", "r²SCAN relaxation (6 atoms, 360 k-points, 5 steps): 29 s on 4 vCPUs (Intel Xeon).", "r²SCAN single point with band energies (6 atoms, 384 k-points, bands at 319 k-points): 12 s on 16 vCPUs (AMD EPYC).", "r²SCAN single point with density of states (6 atoms, 162 k-points, 1,296-point k-mesh for the density of states): 24 s on 4 vCPUs (Intel Xeon).", "r²SCAN+SOC single point with density of states (6 atoms, 162 k-points, 1,296-point k-mesh for the density of states): 26 s on 16 vCPUs (AMD EPYC).", "Together these used 39 vCPU-minutes."]}}